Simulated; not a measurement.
{"material": "amorphous SiO₂/largely crystalline HfO₂ with an oxide layer of 75% B and 25% Nb", "family": "dipole layers between amorphous silica and largely crystalline hafnia", "design": {"dopant": "Nb", "codopant": "B", "share": 75}, "added_cations_1e14_per_cm2": {"B": 5.44, "Nb": 1.81}, "method": "Learned potentials made this structure. NEP89 quenched the two films, and PET-MAD relaxed them, and then, with every mass set to 25 u, melted the middle of the stack at 5000 K, held it at 3200 K for 4.5 ps, cooled it to 1400 K in 9 ps and then to 100 K, and relaxed it. r²SCAN at 500 eV (PAW, Γ point, dipole correction) then relaxed it for up to 12 steps, towards 0.12 eV/Å. Atoms tagged 0 stayed where the potentials put them, and those tagged 2 moved as one body. The undoped stacks' and crystalline oxides' values were calculated beforehand in the DFT code, with the same PAW files. A threshold shift is the vacuum step of a blank, which is the same stack with a layer of HfO₂, less this stack's.", "check_against_measurements": "This method missed its check: for six elements, differences between mean shifts were 0.32 V off, where 0.25 was allowed and predicting no change gives 0.44. That supports a large change's direction, and not its size. The other quantities are unchecked. No measured shift was compared for B. No measured shift was compared for Nb.", "limits": "There is no silicon channel, gate metal or fixed charge, and the layer was put at the interface by hand. The potentials have no explicit long-range electrostatics. PET-MAD's energies favour large dipoles more than r²SCAN's do, so it probably exaggerates differences between layers. The slab's free faces can set its gap. The melt's height is fixed by an assumed volume for each oxide, which the added thickness mostly repeats.", "note": "This is one small glass. Its step scatters from glass to glass by 0.6 to 1.2 V, depending on the layer, so only the mean of many is a prediction. A state's shares are as the DFT code divides it among the atoms, and another division would give other shares.", "zero_of_the_shifts": "The blank only adds HfO₂ to HfO₂, which should shift nothing, yet its vacuum step lies 0.26 ± 0.05 V from that of the stack with no layer, for an unknown cause. So the zero of these shifts is unsure by about that much, and those from the blank were mostly more negative than the measured ones. This layer's mean shift is negative from the blank and positive from the stack with no layer, so the calculation doesn't show which way it moves a threshold.", "threshold_shift_of_all_cells_V": {"mean": -0.099, "standard_error": 0.079, "cells": 126, "mean_from_the_stack_with_no_layer": 0.168}, "r2SCAN": {"vacuum_step_hafnia_less_silica_eV": -1.266, "slab_gap_eV": 3.383, "highest_filled_state_shares": {"Si": 0.0, "O": 0.95, "Hf": 0.02, "B": 0.02, "Nb": 0.01}, "lowest_empty_state_shares": {"Si": 0.01, "O": 0.34, "Hf": 0.05, "B": 0.01, "Nb": 0.6}, "threshold_shift_V": -0.214, "largest_force_left_eV_per_angstrom": 0.078, "dopants": {"B": {"effective_coordination_number": 3.14, "oxygen_bond_angstrom": 1.394, "share_of_its_oxygens_on_Si": 0.18, "share_of_its_oxygens_on_Hf": 0.59}, "Nb": {"effective_coordination_number": 4.57, "oxygen_bond_angstrom": 1.928, "share_of_its_oxygens_on_Si": 0.22, "share_of_its_oxygens_on_Hf": 0.56}}, "Si_O_Si_bridges": 45, "oxygens_on_one_Si": 6, "O_O_bonds": 0}, "structure_from_the_learned_potentials": {"cell_angstrom": [10.5, 10.5, 29.0], "elements": "Si O Si O O O O O O Si O O Si O O O Si O O O Si O O O Si O O O O O Si O Si Si Si Si Si Si O O O O O Si Si O O O Si O O Si O Si Si O O Si O Si O O O O Si O O O O O Si O O Hf O O O O O O O O Hf Hf O Hf O O Hf O O O O O O O O O Hf Hf Hf Hf Hf Hf Hf O Hf O O O O O Hf Hf Hf Hf O O O Hf O O O Hf O O O Hf O O O O O Hf Hf O O O O Hf O Hf O O B O O Nb O O B Nb O B O O B O B O B O O O O O", "tags": "0010100110000100011111110000010100001110001101101101011001100100011011102112212211121121212121122212121112211112112122112222112222121221121212211111111111111111111111", "positions_angstrom": [[4.132, 8.754, 5.933], [2.688, 8.373, 5.231], [4.408, 9.246, 13.897], [7.721, 10.191, 6.294], [7.39, 9.78, 11.083], [3.812, 10.216, 6.541], [1.936, 1.716, 6.051], [4.646, 2.744, 10.321], [5.682, 8.06, 10.985], [5.612, 3.394, 6.645], [0.353, 2.418, 8.141], [10.269, 0.332, 6.647], [8.254, 7.881, 8.468], [9.564, 3.023, 10.234], [8.756, 3.938, 7.903], [3.432, 5.638, 8.351], [9.342, 2.672, 8.734], [2.659, 1.189, 10.881], [8.546, 9.37, 15.228], [5.125, 5.438, 10.362], [2.276, 8.014, 12.523], [7.189, 3.945, 10.665], [5.024, 9.95, 12.563], [1.263, 6.526, 9.998], [0.407, 1.832, 6.603], [3.043, 1.366, 8.321], [9.001, 9.326, 8.451], [4.945, 4.82, 6.221], [0.233, 7.231, 5.552], [9.777, 8.099, 11.188], [9.237, 6.753, 5.991], [3.676, 7.739, 9.656], [8.638, 3.799, 6.276], [2.546, 6.866, 8.976], [3.883, 5.871, 6.796], [1.753, 7.31, 6.078], [0.132, 6.694, 11.214], [3.356, 1.165, 14.891], [4.967, 0.143, 10.032], [9.83, 2.774, 5.776], [2.514, 5.866, 5.901], [5.71, 3.415, 8.249], [9.07, 3.058, 12.598], [1.785, 0.595, 12.096], [7.04, 8.724, 6.075], [7.726, 1.514, 16.39], [1.784, 9.45, 11.84], [8.46, 1.379, 8.257], [5.697, 3.924, 9.872], [5.324, 7.977, 14.337], [4.424, 7.41, 6.821], [8.15, 8.302, 11.29], [5.634, 8.903, 5.271], [4.565, 6.934, 10.766], [8.771, 3.957, 11.258], [9.16, 6.843, 7.614], [8.917, 5.226, 5.563], [3.846, 1.373, 9.82], [7.844, 7.388, 9.937], [3.354, 1.25, 6.752], [6.888, 8.104, 7.596], [9.572, 5.417, 11.329], [7.098, 3.296, 5.98], [4.581, 2.198, 6.241], [8.854, 0.055, 7.407], [0.362, 1.402, 12.028], [2.478, 0.974, 13.532], [1.863, 7.658, 7.698], [7.739, 7.897, 12.824], [3.519, 7.042, 12.009], [5.738, 9.689, 11.112], [8.114, 7.74, 5.328], [9.189, 1.476, 23.715], [7.155, 1.444, 18.273], [5.132, 4.855, 19.766], [6.38, 1.473, 23.765], [9.19, 4.978, 23.712], [3.374, 7.344, 17.742], [1.45, 3.224, 21.953], [3.945, 8.474, 23.716], [5.367, 8.352, 19.696], [0.022, 8.52, 19.247], [1.468, 8.084, 17.901], [10.484, 10.222, 23.341], [7.149, 4.463, 16.525], [3.587, 3.454, 19.274], [3.94, 1.48, 23.711], [10.439, 2.716, 15.933], [7.817, 1.475, 22.242], [5.65, 0.059, 18.536], [3.981, 6.723, 21.756], [4.309, 2.457, 14.916], [9.196, 8.476, 23.715], [0.194, 1.224, 19.588], [1.336, 3.672, 18.89], [3.937, 4.978, 23.716], [6.379, 4.974, 23.766], [3.975, 3.231, 21.756], [5.119, 3.63, 16.25], [5.234, 6.724, 23.342], [6.92, 8.472, 18.405], [2.568, 4.976, 22.24], [6.914, 4.832, 18.623], [9.501, 6.687, 19.692], [4.193, 6.728, 19.568], [6.7, 3.225, 21.952], [10.487, 6.725, 23.337], [2.557, 9.978, 17.906], [6.279, 8.31, 16.453], [8.412, 3.262, 18.522], [0.089, 4.963, 20.316], [9.226, 3.223, 21.758], [9.481, 0.931, 15.774], [9.946, 3.04, 19.756], [7.817, 4.975, 22.241], [3.954, 10.114, 19.536], [9.229, 10.223, 21.758], [1.13, 4.975, 23.763], [5.736, 2.936, 18.165], [9.473, 10.195, 19.714], [1.13, 1.474, 23.769], [6.386, 8.476, 23.767], [6.703, 10.224, 21.95], [5.229, 3.225, 23.339], [0.888, 6.227, 18.656], [5.199, 5.403, 15.335], [6.705, 6.726, 21.955], [5.237, 10.223, 23.34], [1.453, 10.225, 21.953], [3.98, 10.221, 21.759], [8.134, 8.436, 20.157], [9.23, 6.726, 21.755], [9.445, 1.096, 13.854], [2.572, 8.476, 22.242], [2.566, 1.475, 22.242], [3.292, 1.504, 19.893], [2.616, 5.203, 20.043], [1.456, 6.726, 21.948], [8.021, 5.179, 20.21], [10.48, 3.223, 23.342], [2.413, 1.173, 16.211], [7.821, 8.475, 22.243], [1.136, 8.473, 23.765], [2.796, 8.41, 20.046], [1.233, 5.029, 19.412], [8.061, 1.304, 20.126], [2.924, 6.418, 15.433], [7.414, 8.087, 14.74], [3.616, 4.035, 17.385], [9.43, 4.864, 15.937], [1.604, 6.124, 15.773], [4.624, 6.912, 16.155], [0.519, 10.312, 16.808], [1.815, 0.214, 16.974], [2.905, 8.634, 13.88], [7.85, 6.358, 15.221], [0.047, 4.07, 15.877], [5.559, 6.363, 17.87], [9.8, 1.86, 12.803], [0.888, 7.205, 16.229], [8.142, 5.179, 15.907], [8.247, 10.062, 18.106], [1.041, 6.958, 12.56], [4.359, 10.375, 15.039], [8.098, 6.703, 18.214], [1.225, 4.796, 15.695]]}, "structure_after_r2SCAN": {"cell_angstrom": [10.5, 10.5, 29.0], "elements": "Si O Si O O O O O O Si O O Si O O O Si O O O Si O O O Si O O O O O Si O Si Si Si Si Si Si O O O O O Si Si O O O Si O O Si O Si Si O O Si O Si O O O O Si O O O O O Si O O Hf O O O O O O O O Hf Hf O Hf O O Hf O O O O O O O O O Hf Hf Hf Hf Hf Hf Hf O Hf O O O O O Hf Hf Hf Hf O O O Hf O O O Hf O O O Hf O O O O O Hf Hf O O O O Hf O Hf O O B O O Nb O O B Nb O B O O B O B O B O O O O O", "tags": "0010100110000100011111110000010100001110001101101101011001100100011011102112212211121121212121122212121112211112112122112222112222121221121212211111111111111111111111", "positions_angstrom": [[4.132, 8.754, 5.933], [2.688, 8.373, 5.231], [4.523, 9.05, 13.9], [7.721, 10.191, 6.294], [7.432, 9.7, 11.107], [3.812, 10.216, 6.541], [1.936, 1.716, 6.051], [4.682, 2.686, 10.318], [5.724, 7.987, 10.918], [5.612, 3.394, 6.645], [0.353, 2.418, 8.141], [10.269, 0.332, 6.647], [8.254, 7.881, 8.468], [9.58, 2.982, 10.237], [8.756, 3.938, 7.903], [3.432, 5.638, 8.351], [9.342, 2.672, 8.734], [2.726, 1.092, 10.901], [8.757, 9.098, 15.162], [5.148, 5.386, 10.338], [2.333, 7.921, 12.547], [7.212, 3.886, 10.691], [5.063, 9.795, 12.556], [1.279, 6.492, 9.999], [0.407, 1.832, 6.603], [3.043, 1.366, 8.321], [9.001, 9.326, 8.451], [4.945, 4.82, 6.221], [0.233, 7.231, 5.552], [9.816, 8.035, 11.198], [9.237, 6.753, 5.991], [3.68, 7.723, 9.663], [8.638, 3.799, 6.276], [2.546, 6.866, 8.976], [3.883, 5.871, 6.796], [1.753, 7.31, 6.078], [0.167, 6.63, 11.232], [3.514, 0.982, 14.896], [5.015, 0.09, 10.028], [9.83, 2.774, 5.776], [2.514, 5.866, 5.901], [5.71, 3.415, 8.249], [9.116, 2.961, 12.604], [1.868, 0.51, 12.131], [7.04, 8.724, 6.075], [7.931, 1.242, 16.343], [1.847, 9.365, 11.889], [8.46, 1.379, 8.257], [5.724, 3.877, 9.878], [5.454, 7.788, 14.339], [4.424, 7.41, 6.821], [8.188, 8.219, 11.291], [5.634, 8.903, 5.271], [4.588, 6.878, 10.736], [8.799, 3.894, 11.287], [9.16, 6.843, 7.614], [8.917, 5.226, 5.563], [3.882, 1.319, 9.818], [7.888, 7.338, 9.923], [3.354, 1.25, 6.752], [6.888, 8.104, 7.596], [9.606, 5.35, 11.364], [7.098, 3.296, 5.98], [4.581, 2.198, 6.241], [8.854, 0.055, 7.407], [0.468, 1.362, 12.068], [2.577, 0.841, 13.571], [1.863, 7.658, 7.698], [7.772, 7.722, 12.785], [3.564, 6.957, 11.995], [5.779, 9.61, 11.096], [8.114, 7.74, 5.328], [9.464, 1.162, 23.655], [7.385, 1.153, 18.225], [5.389, 4.557, 19.714], [6.655, 1.16, 23.705], [9.465, 4.664, 23.653], [3.599, 7.074, 17.668], [1.725, 2.911, 21.894], [4.22, 8.161, 23.656], [5.613, 8.032, 19.634], [0.257, 8.224, 19.179], [1.686, 7.786, 17.821], [10.759, 9.909, 23.282], [7.388, 4.216, 16.477], [3.853, 3.152, 19.186], [4.215, 1.167, 23.651], [10.641, 2.428, 15.835], [8.092, 1.162, 22.182], [5.902, -0.26, 18.498], [4.256, 6.41, 21.696], [4.506, 2.242, 14.874], [9.471, 8.163, 23.656], [0.44, 0.941, 19.525], [1.596, 3.378, 18.813], [4.212, 4.665, 23.657], [6.654, 4.66, 23.706], [4.25, 2.918, 21.696], [5.375, 3.38, 16.187], [5.509, 6.411, 23.282], [7.174, 8.21, 18.369], [2.844, 4.662, 22.18], [7.157, 4.544, 18.572], [9.756, 6.383, 19.633], [4.425, 6.425, 19.497], [6.975, 2.912, 21.893], [10.762, 6.411, 23.278], [2.769, 9.69, 17.857], [6.523, 8.002, 16.419], [8.641, 2.948, 18.477], [0.363, 4.664, 20.27], [9.501, 2.91, 21.699], [9.659, 0.654, 15.686], [10.203, 2.761, 19.691], [8.092, 4.662, 22.182], [4.194, 9.804, 19.476], [9.504, 9.91, 21.698], [1.405, 4.662, 23.703], [5.953, 2.632, 18.106], [9.729, 9.907, 19.655], [1.405, 1.16, 23.709], [6.661, 8.163, 23.708], [6.978, 9.91, 21.89], [5.504, 2.912, 23.28], [1.143, 5.931, 18.597], [5.455, 5.144, 15.24], [6.98, 6.413, 21.895], [5.512, 9.91, 23.28], [1.728, 9.912, 21.894], [4.255, 9.908, 21.699], [8.387, 8.14, 20.094], [9.505, 6.413, 21.696], [9.452, 0.933, 13.786], [2.847, 8.163, 22.182], [2.841, 1.162, 22.183], [3.577, 1.198, 19.82], [2.874, 4.9, 19.979], [1.731, 6.413, 21.888], [8.293, 4.869, 20.142], [10.755, 2.91, 23.282], [2.632, 0.975, 16.257], [8.097, 8.162, 22.183], [1.412, 8.16, 23.705], [3.05, 8.097, 19.987], [1.497, 4.728, 19.351], [8.301, 0.984, 20.071], [3.144, 6.13, 15.342], [7.593, 7.826, 14.719], [3.888, 3.828, 17.318], [9.674, 4.599, 15.946], [1.831, 5.818, 15.696], [4.828, 6.611, 16.092], [0.745, 10.044, 16.722], [2.028, -0.042, 16.946], [3.0, 8.478, 13.913], [8.11, 6.087, 15.126], [0.272, 3.785, 15.806], [5.756, 6.036, 17.787], [9.854, 1.762, 12.796], [1.115, 6.896, 16.157], [8.389, 4.935, 15.859], [8.5, 9.783, 18.04], [1.083, 6.88, 12.575], [4.502, 10.179, 15.042], [8.322, 6.413, 18.168], [1.458, 4.486, 15.602]]}, "run_times": ["melt and quench of 2 cells with the learned potential PET-MAD, 64 runs (166 atoms): 2,622 to 7,358 s each on 4 vCPUs (AMD EPYC, Intel Xeon).", "r²SCAN relaxation, 128 runs (166 atoms): 108 to 1,376 s each on 16 vCPUs (AMD EPYC, Intel Xeon).", "HSE06 single point, 4 runs (166 atoms): 600 to 848 s each on 16 vCPUs (AMD EPYC, Intel Xeon)."]}